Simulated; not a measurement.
{"formula": "AgPS", "space_group": "Pnma", "property": "large polarons", "method": {"name": "r²SCAN, by Fröhlich's model and Feynman's solution of it, from the band masses, the Born charges and the vibrations at Γ", "program": "dft", "known_error": "In our tests on six simple semiconductors and halides, the electrons' coupling lay within 20% of the value that follows from measurements in five (listed by Devreese, arXiv:cond-mat/0004497) and was half of it in CuCl (whose measured phonon we took from memory), and holes, edges of d or f bands and compounds of Pb, Bi or Po weren't tested."}, "notes": ["Masses are in electron masses, at the polar phonons' energy from each band edge, and α is the Fröhlich coupling. The model leaves out short-range forces, which can trap a carrier whatever its α.", "Here k is in the reciprocal vectors of the cell that is given.", "The remaining notes are on the crystal's structure and ground state.", "r²SCAN puts Cu's and Ag's filled d levels too high, so such a compound's gap is typically 0.6 to 1.1 eV too narrow, and can close."], "caution": "Some of these results are doubtful; see the notes after them.", "values": {"electron_frohlich_coupling": 0.507, "electron_polaron_binding_meV": 10, "electron_polaron_mass_m_e": 0.53, "hole_frohlich_coupling": 0.367, "hole_polaron_binding_meV": 7.3, "hole_polaron_mass_m_e": 0.38, "mean_longitudinal_polar_phonon_meV": 19}, "structure": {"cell": {"a": 11.992, "b": 3.541, "c": 5.878}, "sites": [["Ag", "4c", 0.1468, 0.25, 0.0913], ["P", "4c", 0.0013, 0.25, 0.3739], ["S", "4c", 0.3428, 0.25, 0.2666]], "relaxed_in": "r²SCAN", "starting_structure": "a calculated one from the Alexandria database"}, "ground_state": {"method": "r²SCAN", "program": "dft", "energy_above_hull_meV_per_atom": 35, "magnetic_order": "none"}, "notes_on_the_results": {"notes": ["ε∞ is 9.09 and ε₀ is 11.1, and 1/ε∞ − 1/ε₀, as a mean over directions, is 0.0198. The longitudinal polar modes that screen most lie between 9 and 63 meV. One mean stands for them only roughly.", "Electrons, at a point near k = (0.08, 0, 0.39): the conductivity mass is 0.45, and α uses ⟨√m⟩² = 0.90. Summed over the polar modes, α is 0.51, and with a mean phonon of 20 meV the length √(ħ/2mω) is 14.5 Å. The polaron is bound by 10.4 meV, and its mass is 0.53. With the band's anisotropy, the coupling is taken to add to the polaron's mass as α = 0.92 would in a round band. By direction and band, the masses run from about 0.16 to 6.8 or more, so one mass stands for them only roughly.", "Holes, at Γ: the conductivity mass is 0.35, and α uses ⟨√m⟩² = 0.46. Summed over the polar modes, α is 0.37, and with a mean phonon of 20 meV the length √(ħ/2mω) is 20.4 Å. The polaron is bound by 7.3 meV, and its mass is 0.38. With the band's anisotropy, the coupling is taken to add to the polaron's mass as α = 0.52 would in a round band. By direction and band, the masses run from about 0.15 to 1.1 or more, so one mass stands for them only roughly.", "The lowest vibration at Γ, at 16 cm⁻¹, is too near zero to tell whether the crystal would distort.", "With so narrow a calculated gap, ε∞ and a light band's mass can be far off, and the polarons' values with them."]}, "run_times": {"this_property": ["r²SCAN DFPT Γ-point phonons, permittivity and Born charges with their ground state (12 atoms, 160 k-points, further k-points of its own for the field's response): 1.7 min on 16 vCPUs (AMD EPYC).", "r²SCAN single point with band energies (12 atoms, 96 k-points, bands at 197 k-points): 13 s on 16 vCPUs (AMD EPYC).", "r²SCAN single point with band energies, 4 runs (12 atoms, 96 k-points): from 13 s (bands at 1 k-point) to 24 s (bands at 56 k-points) on 4 vCPUs (AMD EPYC), summing to 67 s.", "Together these used 35 vCPU-minutes."]}}